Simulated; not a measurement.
{"material": "amorphous SiO₂/largely crystalline HfO₂ with an oxide layer of Sr, at 3.6×10¹⁴ cations/cm²", "family": "thinner and thicker dipole layers between amorphous silica and largely crystalline hafnia", "design": {"dopant": "Sr", "codopant": null, "share": 50, "cations": 4}, "added_cations_1e14_per_cm2": {"Sr": 3.63}, "method": "Learned potentials made this structure. NEP89 quenched the two films, and PET-MAD relaxed them, and then, with every mass set to 25 u, melted the middle of the stack at 5000 K, held it at 3200 K for 4.5 ps, cooled it to 1400 K in 9 ps and then to 100 K, and relaxed it. r²SCAN at 500 eV (PAW, Γ point, dipole correction) then relaxed it for up to 12 steps, towards 0.12 eV/Å. Atoms tagged 0 stayed where the potentials put them, and those tagged 2 moved as one body. The undoped stacks' and crystalline oxides' values were calculated beforehand in the DFT code, with the same PAW files. A threshold shift is the vacuum step of a blank, which is the same stack with a layer of HfO₂, less this stack's. The blank's layer has as many cations as this one. What HSE06 adds to the blank is taken from a blank with eight. No cell was tested for whether bonds still join the silica to the hafnia.", "check_against_measurements": "At this dose the method failed its check. With La, Al and Y, mean shifts from the blank were 0.165 V off, where predicting no shift gives 0.166, though the three came out in the measured order. From the stack with no layer, which wasn't the check's zero, they were 0.05 V off. The measured values were interpolated or scaled from other doses, and the other elements and quantities are unchecked at this one. Measured with Sr alone, in other stacks: the most negative of five caps of unknown dose (Kirsch et al., Applied Physics Letters, 2008), whose shifts were 0.25 to 0.6 V in size (Sivasubramani et al., VLSI Symposium 2007).", "limits": "There is no silicon channel, gate metal or fixed charge, and the layer was put at the interface by hand. The potentials have no explicit long-range electrostatics. PET-MAD's energies favour large dipoles more than r²SCAN's do, so it probably exaggerates differences between layers. The slab's free faces can set its gap. The melt's height is fixed by an assumed volume for each oxide, which the added thickness mostly repeats.", "note": "This is one small glass. Its step scatters from glass to glass by 0.6 to 1.2 V, depending on the layer, so only the mean of many is a prediction. A state's shares are as the DFT code divides it among the atoms, and another division would give other shares.", "zero_of_the_shifts": "The blank only adds HfO₂ to HfO₂, which should shift nothing, yet its vacuum step lies 0.21 ± 0.05 V from that of the stack with no layer, for an unknown cause. So the zero of these shifts is unsure by about that much, and those from the blank were mostly more negative than the measured ones.", "threshold_shift_of_all_cells_V": {"mean": -0.639, "standard_error": 0.076, "cells": 128, "mean_from_the_stack_with_no_layer": -0.425}, "r2SCAN": {"vacuum_step_hafnia_less_silica_eV": -1.026, "slab_gap_eV": 4.111, "highest_filled_state_shares": {"O": 0.96, "Si": 0.0, "Hf": 0.03, "Sr": 0.01}, "lowest_empty_state_shares": {"O": 0.39, "Si": 0.0, "Hf": 0.61, "Sr": 0.0}, "threshold_shift_V": -0.222, "largest_force_left_eV_per_angstrom": 0.047, "dopants": {"Sr": {"effective_coordination_number": 4.11, "oxygen_bond_angstrom": 2.461, "share_of_its_oxygens_on_Si": 0.38, "share_of_its_oxygens_on_Hf": 0.69}}, "Si_O_Si_bridges": 45, "oxygens_on_one_Si": 6, "O_O_bonds": 0}, "structure_from_the_learned_potentials": {"cell_angstrom": [10.5, 10.5, 28.0], "elements": "O O O O O O O O O O Si O O Si O Si O Si Si Si O O Si O Si Si O O O O O O O O O Si Si Si Si O O O O Si Si Si Si O O O O O O Si O Si Si Si O Si Si O O O Si O O O O O O O Hf O O Hf O O O Hf Hf O Hf O Hf Hf Hf Hf O Hf O O Hf O O O Hf Hf Hf O O O O O O O O O O O O Hf Hf O Hf Hf O O O Hf O O Hf O O O O O Hf O O O O O O Hf O O Hf O O O O Hf O O Sr Sr O Sr Sr O", "tags": "00000010100110011001011100111000000101111111001101010010101110101011111111121122221111221121212211222221111222121122121111112121212212212211222211111111", "positions_angstrom": [[5.554, 1.892, 6.322], [6.562, 4.452, 5.814], [10.26, 9.547, 7.759], [0.335, 1.472, 8.878], [4.855, 10.169, 7.686], [3.696, 0.195, 5.346], [3.303, 5.064, 12.692], [0.95, 10.071, 5.432], [0.765, 0.472, 13.594], [6.982, 8.707, 7.787], [5.445, 3.518, 6.616], [4.16, 5.246, 9.984], [4.503, 1.109, 11.543], [2.313, 3.588, 6.25], [0.058, 5.784, 8.025], [3.672, 6.718, 9.422], [6.392, 1.984, 17.047], [0.138, 5.9, 6.41], [1.889, 1.726, 8.482], [4.759, 9.816, 14.064], [4.656, 7.613, 8.591], [2.386, 6.558, 8.447], [1.723, 9.826, 12.852], [7.686, 3.266, 9.522], [2.177, 0.62, 5.806], [10.296, 10.442, 9.088], [7.571, 2.924, 13.014], [2.2, 10.364, 11.407], [7.004, 0.993, 11.049], [8.821, 9.131, 5.728], [3.919, 3.954, 6.158], [5.776, 3.847, 8.206], [0.394, 7.495, 6.06], [2.238, 0.575, 7.414], [6.264, 9.827, 5.546], [5.715, 0.056, 11.308], [7.304, 8.705, 6.174], [2.927, 1.319, 11.308], [1.078, 6.021, 9.256], [9.043, 4.867, 11.971], [8.689, 0.58, 9.165], [7.073, 5.694, 10.34], [0.669, 8.554, 12.6], [3.005, 5.443, 11.221], [7.601, 5.665, 6.256], [6.919, 4.729, 9.01], [8.117, 1.782, 10.093], [3.089, 9.617, 13.728], [7.612, 5.646, 7.878], [3.077, 7.133, 10.905], [9.173, 5.46, 5.809], [9.287, 2.192, 11.165], [2.057, 3.175, 7.797], [10.387, 9.056, 6.216], [10.316, 9.604, 10.463], [5.102, 0.3, 6.202], [7.907, 6.071, 11.722], [5.566, 8.991, 8.552], [1.598, 4.965, 10.413], [8.999, 3.257, 12.344], [1.121, 2.155, 13.648], [7.103, 7.134, 5.719], [7.031, 6.158, 13.035], [1.957, 2.213, 5.383], [10.3, 8.152, 11.216], [1.336, 4.87, 5.9], [5.63, 9.511, 10.074], [8.848, 7.515, 11.652], [2.21, 2.26, 12.411], [0.379, 7.162, 10.141], [2.809, 1.789, 9.784], [5.707, 9.622, 12.671], [6.623, 2.361, 14.682], [1.598, 2.66, 15.052], [8.303, 6.893, 18.981], [1.337, 7.2, 21.122], [6.866, 9.332, 17.467], [8.216, 4.26, 18.469], [8.337, 5.834, 22.598], [10.087, 4.535, 22.227], [4.84, 1.951, 21.125], [4.84, 5.831, 22.594], [8.569, 2.649, 16.946], [4.967, 4.473, 18.417], [4.563, 3.063, 17.031], [8.336, 7.963, 17.011], [6.585, 9.783, 22.224], [6.59, 4.538, 22.225], [1.57, 9.78, 18.317], [6.424, 0.527, 18.454], [6.586, 8.311, 20.832], [7.665, 3.871, 15.648], [1.336, 1.949, 21.126], [1.337, 6.877, 18.93], [1.336, 8.64, 22.647], [8.335, 0.582, 22.602], [5.053, 8.104, 17.167], [10.317, 0.328, 18.558], [10.085, 9.785, 22.225], [3.088, 3.06, 20.841], [10.087, 3.061, 20.839], [8.334, 8.64, 22.644], [4.841, 3.391, 22.651], [4.574, 9.782, 18.174], [3.086, 1.683, 16.997], [2.952, 4.34, 16.868], [6.558, 6.676, 16.864], [4.834, 0.582, 22.597], [10.087, 8.31, 20.835], [3.087, 8.312, 20.835], [10.127, 4.022, 16.782], [8.337, 7.199, 21.12], [3.003, 5.701, 18.441], [9.628, 9.269, 17.656], [4.836, 7.199, 21.12], [3.088, 4.535, 22.227], [10.332, 1.511, 16.988], [1.338, 5.83, 22.595], [8.193, 1.292, 15.356], [6.662, 5.549, 18.587], [5.01, 8.604, 15.122], [3.346, 7.053, 16.898], [10.073, 5.409, 18.478], [1.373, 1.778, 19.026], [8.338, 3.392, 22.652], [8.713, 8.104, 15.108], [10.084, 5.782, 20.639], [8.333, 1.354, 18.816], [8.337, 1.948, 21.127], [4.812, 1.733, 19.037], [1.336, 3.389, 22.654], [3.08, 0.533, 20.64], [5.264, 0.759, 14.558], [3.087, 5.784, 20.641], [10.083, 0.533, 20.642], [3.057, 0.507, 18.596], [4.837, 8.639, 22.648], [6.584, 0.533, 20.641], [1.362, 2.985, 17.077], [4.912, 6.999, 18.992], [1.334, 0.58, 22.599], [6.589, 5.783, 20.637], [6.59, 3.062, 20.838], [3.086, 9.786, 22.225], [9.892, 6.561, 16.878], [5.071, 3.581, 15.206], [4.931, 5.831, 14.216], [1.184, 8.145, 16.718], [10.26, 3.029, 13.351], [9.035, 5.55, 14.744], [8.699, 10.018, 13.846], [1.314, 4.39, 18.674]]}, "structure_after_r2SCAN": {"cell_angstrom": [10.5, 10.5, 28.0], "elements": "O O O O O O O O O O Si O O Si O Si O Si Si Si O O Si O Si Si O O O O O O O O O Si Si Si Si O O O O Si Si Si Si O O O O O O Si O Si Si Si O Si Si O O O Si O O O O O O O Hf O O Hf O O O Hf Hf O Hf O Hf Hf Hf Hf O Hf O O Hf O O O Hf Hf Hf O O O O O O O O O O O O Hf Hf O Hf Hf O O O Hf O O Hf O O O O O Hf O O O O O O Hf O O Hf O O O O Hf O O Sr Sr O Sr Sr O", "tags": "00000010100110011001011100111000000101111111001101010010101110101011111111121122221111221121212211222221111222121122121111112121212212212211222211111111", "positions_angstrom": [[5.554, 1.892, 6.322], [6.562, 4.452, 5.814], [10.26, 9.547, 7.759], [0.335, 1.472, 8.878], [4.855, 10.169, 7.686], [3.696, 0.195, 5.346], [3.22, 5.197, 12.759], [0.95, 10.071, 5.432], [0.867, 0.491, 13.484], [6.982, 8.707, 7.787], [5.445, 3.518, 6.616], [4.152, 5.244, 10.06], [4.597, 1.127, 11.489], [2.313, 3.588, 6.25], [0.058, 5.784, 8.025], [3.69, 6.693, 9.42], [6.601, 1.938, 16.881], [0.138, 5.9, 6.41], [1.889, 1.726, 8.482], [4.859, 9.821, 13.999], [4.656, 7.613, 8.591], [2.435, 6.471, 8.414], [1.827, 9.828, 12.781], [7.697, 3.27, 9.508], [2.177, 0.62, 5.806], [10.296, 10.442, 9.088], [7.675, 2.964, 12.878], [2.316, 10.345, 11.333], [7.102, 0.973, 11.051], [8.821, 9.131, 5.728], [3.919, 3.954, 6.158], [5.776, 3.847, 8.206], [0.394, 7.495, 6.06], [2.238, 0.575, 7.414], [6.264, 9.827, 5.546], [5.794, 0.06, 11.276], [7.304, 8.705, 6.174], [3.025, 1.31, 11.234], [1.099, 6.034, 9.233], [9.142, 4.882, 11.849], [8.69, 0.584, 9.107], [7.078, 5.699, 10.326], [0.772, 8.551, 12.54], [2.969, 5.511, 11.263], [7.601, 5.665, 6.256], [6.919, 4.729, 9.01], [8.158, 1.787, 10.054], [3.183, 9.623, 13.678], [7.612, 5.646, 7.878], [3.073, 7.18, 10.869], [9.173, 5.46, 5.809], [9.381, 2.198, 11.062], [2.057, 3.175, 7.797], [10.387, 9.056, 6.216], [10.308, 9.659, 10.494], [5.102, 0.3, 6.202], [7.973, 6.065, 11.672], [5.566, 8.991, 8.552], [1.562, 5.03, 10.454], [9.111, 3.277, 12.228], [1.223, 2.169, 13.533], [7.103, 7.134, 5.719], [7.135, 6.134, 13.005], [1.957, 2.213, 5.383], [10.368, 8.17, 11.17], [1.336, 4.87, 5.9], [5.68, 9.515, 10.055], [8.931, 7.499, 11.592], [2.295, 2.283, 12.29], [0.46, 7.283, 10.018], [2.889, 1.77, 9.716], [5.784, 9.605, 12.609], [6.786, 2.348, 14.556], [1.754, 2.672, 14.912], [8.528, 6.862, 18.805], [1.554, 7.158, 20.95], [7.088, 9.287, 17.346], [8.421, 4.222, 18.318], [8.554, 5.793, 22.426], [10.305, 4.493, 22.054], [5.057, 1.909, 20.953], [5.057, 5.79, 22.422], [8.778, 2.61, 16.786], [5.187, 4.449, 18.273], [4.765, 3.021, 16.914], [8.556, 7.933, 16.84], [6.803, 9.742, 22.052], [6.807, 4.497, 22.053], [1.78, 9.753, 18.127], [6.63, 0.493, 18.292], [6.803, 8.269, 20.66], [7.856, 3.834, 15.514], [1.554, 1.907, 20.954], [1.556, 6.852, 18.753], [1.553, 8.598, 22.475], [8.552, 0.54, 22.429], [5.277, 8.072, 17.045], [10.526, 0.29, 18.376], [10.302, 9.744, 22.053], [3.305, 3.019, 20.668], [10.305, 3.019, 20.666], [8.551, 8.599, 22.472], [5.058, 3.35, 22.479], [4.792, 9.763, 18.015], [3.284, 1.647, 16.828], [3.168, 4.296, 16.731], [6.773, 6.645, 16.702], [5.051, 0.54, 22.425], [10.305, 8.269, 20.663], [3.304, 8.27, 20.663], [10.325, 3.996, 16.65], [8.554, 7.157, 20.947], [3.221, 5.662, 18.28], [9.854, 9.258, 17.42], [5.054, 7.158, 20.948], [3.306, 4.493, 22.055], [10.539, 1.476, 16.813], [1.555, 5.789, 22.423], [8.376, 1.271, 15.167], [6.886, 5.511, 18.42], [5.14, 8.605, 15.03], [3.585, 6.988, 16.729], [10.284, 5.384, 18.309], [1.58, 1.742, 18.854], [8.555, 3.35, 22.479], [8.857, 8.058, 14.931], [10.302, 5.741, 20.467], [8.548, 1.31, 18.642], [8.555, 1.907, 20.954], [5.014, 1.708, 18.862], [1.554, 3.347, 22.482], [3.297, 0.492, 20.468], [5.376, 0.762, 14.472], [3.304, 5.742, 20.468], [10.3, 0.491, 20.469], [3.264, 0.471, 18.425], [5.054, 8.598, 22.476], [6.802, 0.492, 20.468], [1.562, 2.957, 16.936], [5.13, 6.975, 18.833], [1.551, 0.539, 22.427], [6.806, 5.742, 20.465], [6.807, 3.02, 20.665], [3.303, 9.745, 22.053], [10.116, 6.54, 16.7], [5.264, 3.565, 15.099], [5.007, 5.82, 14.212], [1.425, 8.101, 16.544], [10.367, 3.051, 13.241], [9.203, 5.53, 14.598], [8.781, 9.97, 13.676], [1.523, 4.364, 18.528]]}, "run_times": ["melt and quench of 2 cells with the learned potential PET-MAD, 64 runs (152 atoms): 2,214 to 6,472 s each on 4 vCPUs (AMD EPYC, Intel Xeon).", "r²SCAN relaxation, 128 runs (152 atoms): 79 to 532 s each on 16 vCPUs (AMD EPYC, Intel Xeon).", "HSE06 single point, 4 runs (152 atoms): 392 to 471 s each on 16 vCPUs (AMD EPYC)."]}